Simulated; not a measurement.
{"formula": "CoNi2", "space_group": "P2_1/m", "property": "plasma frequency and Fermi velocity", "method": {"name": "r²SCAN", "program": "The DFT code and BoltzTraP2 26.3.1", "known_error": "In our tests on 28 metals, its plasma frequencies missed the measured ones by 13% in the median and were mostly too high, most of all in the magnets Fe and FeSn, at 1.7 and 2.6 times the measured."}, "notes": ["BoltzTraP2 interpolated the bands from 6289 irreducible k-points. The sums over the Fermi surface are at 300 K, without spin–orbit coupling. The plasma frequency is Drude's, unscreened. All electrons are taken to have one mean free path λ, which isn't calculated. Correlations that make electrons heavier are left out.", "These are the figures of the magnetic order that is given, and can change much with that order.", "The remaining notes are on the crystal's structure and ground state.", "r²SCAN puts the magnetic metals Cr, Fe and Co too low in energy beside many of their compounds, so one that has been made can seem unstable, most of all where that element is among its competing phases.", "r²SCAN can give a metal moments that are too large, or that the real one lacks, and can choose the wrong order."], "structure": {"cell": {"a": 4.291, "b": 2.445, "c": 6.041, "beta": 90.3}, "sites": [["Co", "2e", 0.0864, 0.25, 0.3331], ["Ni", "2e", 0.4148, 0.25, 0.665], ["Ni", "2e", 0.7504, 0.25, 0.0013]], "relaxed_in": "r²SCAN", "starting_structure": "a calculated one from the Alexandria database"}, "values": {"plasma_frequency_eV": 6.72, "rms_fermi_velocity_1e5_m_per_s": 4.1, "resistivity_times_mean_free_path_1e-16_ohm_m2": 6.21, "lowest_plasma_frequency_eV": 6.3, "highest_plasma_frequency_eV": 7.3, "resistivity_times_mean_free_path_along_best_axis_1e-16_ohm_m2": 4.81, "resistivity_times_mean_free_path_along_worst_axis_1e-16_ohm_m2": 7.95, "spin_polarisation_of_current_percent": 52}, "ground_state": {"method": "r²SCAN", "program": "dft", "energy_above_hull_meV_per_atom": 26, "magnetic_order": "ferromagnetic"}, "notes_on_the_results": {"notes": ["The plasma frequency is 7.30 eV along b, 6.53 at 25° from [10−1] and 6.30 at 6° from [101], with a root mean square of 6.72.", "The resistivity times λ is 4.81 × 10⁻¹⁶ Ω m² along b, 6.67 at 26° from [10−1] and 7.95 at 6° from [101], with a harmonic mean of 6.21.", "The mean plasma frequency is 5.86 eV for the majority spin and 3.31 eV for the minority spin, which add in squares. In these sums the two spins have 0.14 and 0.95 states per eV and atom, with root-mean-square velocities of 10.1 and 2.16 × 10⁵ m/s. With one relaxation time, the current's spin polarisation is 52%, in favour of the majority spin.", "The remaining notes are on the crystal's structure and ground state.", "Another structure of this formula, one from Alexandria in space group Immm, lies 21 meV per atom below the crystal."]}, "run_times": {"this_property": ["r²SCAN single point with band energies, 21 runs (6 atoms, 1,280 k-points, spin-polarised): from 16 s (bands at 572 k-points) to 25 s (bands at 320 k-points) on 16 vCPUs, summing to 7.4 min.", "BoltzTraP2, band interpolation and Boltzmann transport, 3 runs (6 atoms, 16 bands): from 51 s (308 irreducible k-points) to 79 s (2,241 irreducible k-points) on 4 vCPUs (AMD EPYC), summing to 3.1 min.", "BoltzTraP2, band interpolation and Boltzmann transport (6 atoms, 16 bands, 6,289 irreducible k-points): 2.0 min on 32 vCPUs (AMD EPYC).", "Together these used 3.3 vCPU-hours."]}}